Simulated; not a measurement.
{"formula": "K2USe3", "space_group": "C2/m", "property": "Bader charges", "method": {"name": "r²SCAN+rVV10, with Bader's analysis of the density", "program": "our DFT code", "known_error": "In our tests on over 100 crystals, our DFT code's and VASP's mean charges of an element differed by 0.01 e in the median, and by about 0.3 e at most, in perchlorates, where our DFT code's match a calculation with all the electrons."}, "notes": ["A Bader charge is not an oxidation state: in a salt it's usually smaller, and in an alloy it also counts how the atoms share the space.", "Our own script averages the atoms' charges, and gives any maximum of the density on a bond between two like atoms of a non-metal or metalloid to those atoms.", "Electrons between the atoms, as in an electride, count as an atom's unless the density has a maximum there.", "The values leave out spin–orbit coupling.", "The remaining notes are on the crystal's structure and ground state.", "A partly filled 5f shell has several states in r²SCAN, and a calculation can end in one that is up to 0.1 eV per atom above the lowest, with another gap and another ranking of the magnetic orders.", "The ground state's moments on uranium are the spins alone, without the orbital moments that spin–orbit coupling brings. The real moments on uranium, and their order, may be quite different, or they may vanish.", "r²SCAN puts the filled 5f levels of uranium too high and the empty ones too low, which can close a gap, and then makes its magnetic order unreliable.", "The ground state's two gaps alone don't show whether spin–orbit coupling has inverted the bands.", "r²SCAN+rVV10 can give a metal moments that are too large, or that the real one lacks, and can choose the wrong order."], "caution": "The crystal's structure or ground state is in some doubt; see the notes after the results.", "values": {"mean_charges_e": {"K": 0.8, "U": 1.98, "Se": -1.19}, "mean_basin_volumes_Å3": {"K": 21.5, "U": 21.4, "Se": 39.6}}, "structure": {"cell": {"a": 7.506, "b": 12.979, "c": 7.936, "beta": 108.52}, "sites": [["K", "2a", 0, 0, 0], ["K", "2d", 0, 0.5, 0.5], ["K", "4g", 0, 0.3455, 0], ["U", "4h", 0, 0.1678, 0.5], ["Se", "4i", 0.2021, 0, 0.7093], ["Se", "8j", 0.2428, 0.1851, 0.2868]], "relaxed_in": "r²SCAN+rVV10", "starting_structure": "a calculated one, made by putting other elements into a structure from the Materials Project or the Crystallography Open Database and relaxing it with the learned potential PET-OMat"}, "ground_state": {"method": "r²SCAN+rVV10", "program": "our DFT code", "energy_above_hull_meV_per_atom": 0, "magnetic_order": "ferromagnetic", "kind_of_order_is_decided_in_this_method": false}, "notes_on_the_results": {"notes": ["The remaining notes are on the crystal's structure and ground state.", "The magnetic order is undecided, since an order that lay near or below parallel spins in rougher runs has no final run on this structure.", "The ground state's bands, in r²SCAN+rVV10, touch or overlap only slightly, and that functional can close a real gap."]}, "run_times": {"this_property": ["Our DFT code, r²SCAN+rVV10 single point with Bader charges (24 atoms, 140 k-points, spin-polarised): 3.5 min on 16 vCPUs (AMD EPYC)."]}}